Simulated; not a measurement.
{"formula": "CaMn7O12", "space_group": "Im-3", "property": "magnetocrystalline anisotropy and orbital moments", "method": {"name": "r²SCAN with spin–orbit coupling, by second variation with a local stand-in for r²SCAN's exchange–correlation kernel in the spins' response", "program": "dft", "known_error": "On 20 ferromagnetic metals in our tests, given their measured structures and orders, it had the measured easy direction for 15 and the anisotropy constant within a factor of two for 10, but another order can reverse its sign."}, "notes": ["These values belong to the calculated collinear order, which may well not be the real one, and another order would have others.", "The finest k-mesh has 1,000 points, with 218 empty bands and a smearing of 0.1 eV.", "By its cubic symmetry the crystal has no anisotropy of second order.", "An element's sites are numbered as they come in the structure.", "The remaining notes are on the crystal's structure and ground state.", "r²SCAN+U can choose the wrong magnetic order, or give one to a crystal that really has none."], "caution": "The crystal's structure or ground state is in some doubt; see the notes after the results.", "values": {"anisotropy_constant_MJ_per_m3": null}, "structure": {"cell": {"a": 7.388}, "sites": [["Ca", "2a", 0, 0, 0], ["Mn", "6b", 0, 0.5, 0.5], ["Mn", "8c", 0.25, 0.25, 0.25], ["O", "24g", 0, 0.1785, 0.3089]], "relaxed_in": "r²SCAN+U (U = 1.7 eV on Mn)", "starting_structure": "a calculated one from the Materials Project"}, "ground_state": {"method": "r²SCAN+U", "program": "dft", "energy_above_hull_meV_per_atom": 0, "magnetic_order": "ferromagnetic", "kind_of_order_is_decided_in_this_method": false}, "notes_on_the_results": {"notes": ["The cell in which it was calculated lacks the crystal's cubic symmetry, so the constant below is only that cell's error, and isn't given as a value.", "None of the figures below is given as a value, since it is an oxide or a halide that comes out as a metal, which is often false and then spoils the anisotropy.", "Spin–orbit coupling is added to the collinear state by second variation. In r²SCAN the spin moments within atomic spheres are Mn2 3.22, Mn1 3.39 μB. This calculation leaves out the U, so its moments and gap differ from the ground state's. The net spin moment gives μ₀M = 1.56 T.", "The easiest direction comes out as a. Spins along c cost 0.0001 meV per magnetic atom more, and along b, the hardest, 0.0002. The barrier between the first two is K = 0.0008 MJ/m³, to within about 0.0069 from the k-points and their smearing.", "Orbital moments within atomic spheres, in second variation, with the spins along a and then along c, and positive where parallel to the atom's spin: Mn2 −0.014 and −0.014; Mn1 −0.009 and −0.009 μB.", "The remaining notes are on the crystal's structure and ground state.", "The crystal's relaxation began in space group P-1 with 40 atoms in the primitive cell, and ended within 0.03 Å of the higher symmetry of space group Im-3.", "The ground state's Fermi level lies about 1.0 eV above a gap of about 0.5 eV, with 3 electrons between them for every 20 atoms.", "The crystal comes out as a metal with its U, which suits insulators: a U favours moments, and an order of charges or orbitals that would open a gap can be missed."]}, "run_times": {"this_property": ["r²SCAN single point with force-theorem magnetic anisotropy, 2 runs (40 atoms, 5×5×5 k-mesh, spin-polarised): 3.2 min and 27 min (10×10×10 k-mesh for the non-self-consistent bands) on 16 vCPUs (Intel Xeon).", "pymatgen, Ewald sums of magnetic dipoles: 2 s on 4 vCPUs (AMD EPYC).", "Together these used 8.1 vCPU-hours."]}}